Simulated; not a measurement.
{"formula": "SrCu2", "space_group": "I4_1/amd", "property": "plasma frequency and Fermi velocity", "method": {"name": "r²SCAN", "program": "The DFT code and BoltzTraP2 26.3.1", "known_error": "In our tests on 28 metals, its plasma frequencies missed the measured ones by 13% in the median and were mostly too high, most of all in the magnets Fe and FeSn, at 1.7 and 2.6 times the measured."}, "notes": ["BoltzTraP2 interpolated the bands from 161 irreducible k-points. The sums over the Fermi surface are at 300 K, without spin–orbit coupling. The plasma frequency is Drude's, unscreened. All electrons are taken to have one mean free path λ, which isn't calculated. Correlations that make electrons heavier are left out."], "structure": {"origin_choice": 2, "cell": {"a": 4.249, "c": 14.618}, "sites": [["Sr", "4a", 0, 0.75, 0.125], ["Cu", "8e", 0, 0.25, 0.2917]], "relaxed_in": "r²SCAN", "starting_structure": "a calculated one from the Alexandria database"}, "values": {"plasma_frequency_eV": 4.47, "rms_fermi_velocity_1e5_m_per_s": 6.37, "resistivity_times_mean_free_path_1e-16_ohm_m2": 17.3, "lowest_plasma_frequency_eV": 3.89, "highest_plasma_frequency_eV": 5.46, "resistivity_times_mean_free_path_along_best_axis_1e-16_ohm_m2": 11.2, "resistivity_times_mean_free_path_along_worst_axis_1e-16_ohm_m2": 23.7}, "ground_state": {"method": "r²SCAN", "program": "dft", "energy_above_hull_meV_per_atom": 36, "magnetic_order": "none"}, "notes_on_the_results": {"notes": ["The plasma frequency is 3.89 eV in the ab plane and 5.46 along c, with a root mean square of 4.47. On their own k-mesh, these sums have 0.42 states per eV and atom at the Fermi level.", "The resistivity times λ is 23.7 × 10⁻¹⁶ Ω m² in the ab plane and 11.2 along c, with a harmonic mean of 17.3."]}, "run_times": {"this_property": ["r²SCAN single point with band energies, 2 runs (6 atoms, 400 k-points): 13 s (bands at 65 k-points) and 24 s (bands at 161 k-points) on 4 vCPUs (AMD EPYC).", "r²SCAN single point with band energies (6 atoms, 400 k-points, bands at 320 k-points): 10 s on 16 vCPUs (AMD EPYC).", "BoltzTraP2, band interpolation and Boltzmann transport, 2 runs (6 atoms, 4 bands): 15 s (161 irreducible k-points) and 16 s (65 irreducible k-points) on 4 vCPUs (AMD EPYC).", "Together these used 7.2 vCPU-minutes."]}}